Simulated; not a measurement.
{"material": "amorphous Al₀.₆B₀.₄O₀.₃₃N₀.₇₈ on Si", "family": "amorphous insulators on silicon, germanium and other cubic channels", "design": {"channel": "Si", "host": "Al", "guest": "B", "share": 0.4, "nitrogen": 0.7}, "what": "one cell of amorphous Al₀.₆B₀.₄O₀.₃₃N₀.₇₈", "formula": "Al39B26N51O21", "method": "Quenched from the melt with the learned potential PET-MAD, which also gave the vibrations, and relaxed with its cell in r²SCAN (our DFT code). The gap with vibrations is from one snapshot, so its difference from the gap at rest is noisy. A gap is at Γ. It passes over one filled level for every 20 anions, and up to as many empty ones that are spread over fewer than ten atoms. The optical permittivity is from r²SCAN in VASP.", "check_against_measurements": {"summary": "This method failed its check, against internal photoemission from one group on 12 channels and photoemission from seven groups on silicon. Between channels, a change in the insulator's conduction edge over the channel's valence edge was 0.68 eV off (root mean square), where 0.5 was allowed and predicting no change gives 0.70. A change of insulator was 0.69 eV off for electrons, against 0.64, and 0.87 for holes, against 0.92. Without silica, both were about twice as far off as predicting no change. Against internal photoemission, the conduction edges of insulators other than silica lay 0.5 eV too low on silicon, on average, and 0.5 eV too high on germanium. Barriers for holes were 0.7 eV too high on average, and Al₂O₃'s and HfO₂'s on silicon 0.9 to 2.3 eV too high. Nine of the alloy channels weren't compared, SiGe among them. The channel's gap, which the barrier for electrons subtracts, is unchecked, as are the density, the permittivity and the bonds.", "properties": {}}, "caveats": ["By our own rule, a cell is partly crystallised if its cations' strongest Bragg peak is over half a perfect crystal's. Glassy ones have 0.15 to 0.4 of it, and some lie between.", "The hybrid's gaps of these glasses can miss those of real films by about 2 eV either way. Silica's is 9.9 eV against a measured 8.9 (Afanas'ev and Stesmans, 2000)."], "quench_ps": 14.1, "partly_crystallised": false, "density_g_cm3": 2.597, "optical_permittivity_zz": 3.558, "gap_ev": {"r2scan": 3.223, "hse06": 4.088, "dielectric_dependent_pbe0": 5.094, "dielectric_dependent_pbe0_with_vibrations": 4.875}, "cations": {"Al": {"anions_around": 4.256, "median_bond_angstrom": 1.87}, "B": {"anions_around": 2.885, "median_bond_angstrom": 1.44}}, "largest_force_left_ev_angstrom": 0.031, "structure_from_learned_potential": {"lattice_angstrom": [[11.526, 0.0, 0.0], [0.0, 11.526, 0.0], [0.0, 0.0, 11.526]], "sites_fractional": [["Al", 0.9103, 0.541, 0.0037], ["B", 0.1651, 0.2465, 0.7459], ["Al", 0.1147, 0.9807, 0.9713], ["N", 0.4373, 0.3295, 0.7772], ["B", 0.18, 0.1989, 0.965], ["Al", 0.2109, 0.1267, 0.4997], ["Al", 0.3107, 0.6436, 0.8738], ["O", 0.8234, 0.6003, 0.8838], ["N", 0.5215, 0.2185, 0.2456], ["N", 0.5875, 0.8827, 0.7118], ["Al", 0.7039, 0.0764, 0.3442], ["N", 0.8184, 0.9634, 0.0319], ["O", 0.6305, 0.9956, 0.2149], ["O", 0.6745, 0.5554, 0.6523], ["Al", 0.4341, 0.4637, 0.4374], ["Al", 0.3556, 0.4709, 0.7354], ["N", 0.7496, 0.1847, 0.2198], ["Al", 0.1662, 0.4439, 0.0012], ["B", 0.643, 0.2601, 0.2105], ["N", 0.5612, 0.1137, 0.4193], ["B", 0.5182, 0.0755, 0.532], ["Al", 0.3235, 0.8262, 0.2729], ["N", 0.4244, 0.7297, 0.191], ["B", 0.7112, 0.6561, 0.9327], ["O", 0.0073, 0.864, 0.4046], ["Al", 0.3322, 0.0458, 0.9532], ["Al", 0.8164, 0.3429, 0.1887], ["Al", 0.5705, 0.4696, 0.094], ["N", 0.3866, 0.8149, 0.418], ["Al", 0.9657, 0.3241, 0.9225], ["N", 0.8563, 0.4524, 0.6728], ["O", 0.2875, 0.4051, 0.4162], ["O", 0.674, 0.3443, 0.6615], ["N", 0.8291, 0.247, 0.8832], ["B", 0.0579, 0.9821, 0.3906], ["N", 0.8903, 0.2063, 0.6073], ["N", 0.2262, 0.1894, 0.8454], ["N", 0.4381, 0.5095, 0.1886], ["B", 0.5088, 0.6668, 0.8652], ["Al", 0.1656, 0.6633, 0.6621], ["N", 0.7438, 0.641, 0.2246], ["B", 0.5252, 0.1118, 0.9633], ["N", 0.1999, 0.1062, 0.0509], ["Al", 0.1169, 0.6264, 0.1868], ["N", 0.4552, 0.6132, 0.3779], ["N", 0.7525, 0.7578, 0.4099], ["Al", 0.8843, 0.5997, 0.7357], ["Al", 0.2069, 0.3914, 0.552], ["O", 0.0569, 0.391, 0.508], ["O", 0.8935, 0.3961, 0.065], ["B", 0.5286, 0.225, 0.3732], ["Al", 0.0635, 0.8725, 0.2146], ["N", 0.9108, 0.9482, 0.6832], ["O", 0.0259, 0.4764, 0.9226], ["N", 0.5393, 0.7295, 0.5543], ["Al", 0.9067, 0.8123, 0.0711], ["Al", 0.7161, 0.6764, 0.5432], ["Al", 0.0996, 0.7236, 0.3993], ["N", 0.2468, 0.9241, 0.9095], ["Al", 0.1187, 0.4802, 0.7822], ["B", 0.541, 0.8508, 0.6039], ["Al", 0.4401, 0.2637, 0.1146], ["O", 0.2866, 0.9844, 0.5073], ["Al", 0.4876, 0.0536, 0.2154], ["O", 0.9085, 0.8219, 0.229], ["N", 0.1335, 0.9231, 0.7227], ["N", 0.819, 0.014, 0.4257], ["Al", 0.9127, 0.0683, 0.543], ["N", 0.0735, 0.0389, 0.501], ["N", 0.0924, 0.0098, 0.2777], ["Al", 0.786, 0.2386, 0.7153], ["O", 0.087, 0.3507, 0.2742], ["N", 0.9755, 0.6517, 0.0969], ["Al", 0.7284, 0.0644, 0.1118], ["Al", 0.1561, 0.9031, 0.5688], ["O", 0.3139, 0.3366, 0.168], ["Al", 0.8504, 0.8716, 0.3739], ["Al", 0.368, 0.1849, 0.7445], ["N", 0.4461, 0.5994, 0.7841], ["N", 0.4352, 0.7019, 0.964], ["N", 0.2518, 0.4928, 0.8794], ["B", 0.441, 0.6184, 0.2553], ["N", 0.2333, 0.2339, 0.6291], ["N", 0.2161, 0.5191, 0.1318], ["N", 0.065, 0.3226, 0.7597], ["N", 0.0235, 0.5987, 0.3308], ["Al", 0.5239, 0.3197, 0.617], ["B", 0.3883, 0.9174, 0.4851], ["Al", 0.9671, 0.3405, 0.626], ["O", 0.1092, 0.2928, 0.9957], ["N", 0.8552, 0.403, 0.3343], ["N", 0.4934, 0.9501, 0.5411], ["O", 0.3468, 0.9827, 0.2367], ["B", 0.4346, 0.7191, 0.076], ["Al", 0.0084, 0.4382, 0.3657], ["N", 0.4666, 0.0862, 0.8569], ["N", 0.4534, 0.4629, 0.5934], ["B", 0.8722, 0.8366, 0.6637], ["Al", 0.2277, 0.3225, 0.2998], ["B", 0.7244, 0.6575, 0.3454], ["B", 0.7764, 0.4717, 0.3828], ["N", 0.2341, 0.7427, 0.7835], ["O", 0.5139, 0.3219, 0.4392], ["B", 0.7524, 0.8706, 0.9781], ["B", 0.7116, 0.6622, 0.1082], ["B", 0.7356, 0.451, 0.6591], ["O", 0.0448, 0.8828, 0.0625], ["N", 0.8321, 0.7305, 0.6503], ["N", 0.1581, 0.7509, 0.5361], ["B", 0.6483, 0.8192, 0.8003], ["N", 0.1741, 0.7652, 0.2546], ["B", 0.3248, 0.4694, 0.16], ["N", 0.4956, 0.1525, 0.6289], ["B", 0.467, 0.3462, 0.8886], ["B", 0.7305, 0.1747, 0.8898], ["N", 0.732, 0.8864, 0.8601], ["Al", 0.2175, 0.0798, 0.2206], ["Al", 0.8315, 0.0049, 0.8368], ["B", 0.0238, 0.9583, 0.7526], ["N", 0.7089, 0.5556, 0.4249], ["N", 0.7096, 0.112, 0.7816], ["B", 0.2134, 0.8602, 0.807], ["N", 0.6616, 0.3723, 0.1744], ["N", 0.2208, 0.5076, 0.6537], ["Al", 0.9015, 0.6546, 0.2402], ["O", 0.6481, 0.1397, 0.9844], ["Al", 0.5238, 0.5939, 0.6479], ["N", 0.6272, 0.7045, 0.8461], ["Al", 0.5701, 0.0425, 0.7407], ["N", 0.4903, 0.3609, 0.9992], ["N", 0.6604, 0.5824, 0.0293], ["N", 0.4485, 0.106, 0.063], ["O", 0.2489, 0.1765, 0.3482], ["O", 0.9943, 0.0042, 0.8634], ["N", 0.7565, 0.7541, 0.0262], ["O", 0.0355, 0.6063, 0.735], ["B", 0.4615, 0.72, 0.4476]]}, "structure_after_r2scan": {"lattice_angstrom": [[11.502, 0.05, 0.026], [0.05, 11.458, 0.103], [0.026, 0.103, 11.567]], "sites_fractional": [["Al", 0.9103, 0.5421, 0.0055], ["B", 0.1646, 0.2457, 0.745], ["Al", 0.1157, 0.9795, 0.9706], ["N", 0.4374, 0.3289, 0.779], ["B", 0.1798, 0.1969, 0.9635], ["Al", 0.2108, 0.1279, 0.4983], ["Al", 0.3094, 0.6396, 0.8749], ["O", 0.8234, 0.6015, 0.8856], ["N", 0.52, 0.215, 0.2467], ["N", 0.5903, 0.8822, 0.7096], ["Al", 0.7037, 0.0749, 0.3436], ["N", 0.8163, 0.9644, 0.0245], ["O", 0.6306, 0.9937, 0.2151], ["O", 0.6745, 0.5563, 0.6558], ["Al", 0.4332, 0.464, 0.4381], ["Al", 0.3545, 0.4712, 0.7354], ["N", 0.7501, 0.1821, 0.2177], ["Al", 0.1649, 0.4428, 0.0016], ["B", 0.6425, 0.2574, 0.21], ["N", 0.568, 0.1165, 0.4245], ["B", 0.52, 0.077, 0.5342], ["Al", 0.323, 0.8267, 0.2728], ["N", 0.4263, 0.7333, 0.1901], ["B", 0.7101, 0.6566, 0.936], ["O", 0.0076, 0.8655, 0.3996], ["Al", 0.3333, 0.0435, 0.9532], ["Al", 0.8156, 0.3415, 0.1907], ["Al", 0.569, 0.4697, 0.0961], ["N", 0.3875, 0.8159, 0.4168], ["Al", 0.9632, 0.3248, 0.9245], ["N", 0.8563, 0.452, 0.6765], ["O", 0.2864, 0.4066, 0.4169], ["O", 0.6745, 0.3434, 0.6642], ["N", 0.8286, 0.2473, 0.8842], ["B", 0.0559, 0.9867, 0.3876], ["N", 0.8902, 0.2067, 0.6084], ["N", 0.2271, 0.1887, 0.8449], ["N", 0.4365, 0.5116, 0.1896], ["B", 0.5076, 0.6649, 0.8654], ["Al", 0.1648, 0.664, 0.6629], ["N", 0.7442, 0.637, 0.2265], ["B", 0.5241, 0.1124, 0.9636], ["N", 0.2008, 0.1033, 0.0496], ["Al", 0.1162, 0.6291, 0.1862], ["N", 0.4562, 0.614, 0.3772], ["N", 0.7516, 0.7578, 0.4077], ["Al", 0.8826, 0.6003, 0.7374], ["Al", 0.2059, 0.3923, 0.5527], ["O", 0.056, 0.3916, 0.5083], ["O", 0.8926, 0.3953, 0.0664], ["B", 0.529, 0.2252, 0.3745], ["Al", 0.0604, 0.8757, 0.2167], ["N", 0.9145, 0.9482, 0.6821], ["O", 0.0248, 0.4763, 0.9235], ["N", 0.54, 0.7292, 0.5534], ["Al", 0.9061, 0.813, 0.0707], ["Al", 0.7161, 0.6772, 0.5427], ["Al", 0.0998, 0.7242, 0.3991], ["N", 0.2482, 0.9225, 0.9085], ["Al", 0.1176, 0.479, 0.7825], ["B", 0.5424, 0.8509, 0.6027], ["Al", 0.4392, 0.2645, 0.1155], ["O", 0.2867, 0.9853, 0.5041], ["Al", 0.4872, 0.0519, 0.2119], ["O", 0.9049, 0.8241, 0.2277], ["N", 0.1379, 0.9268, 0.7195], ["N", 0.821, 0.0144, 0.4257], ["Al", 0.9128, 0.0695, 0.5426], ["N", 0.0731, 0.0403, 0.4978], ["N", 0.0892, 0.0154, 0.2747], ["Al", 0.7874, 0.2378, 0.7183], ["O", 0.0878, 0.3541, 0.2742], ["N", 0.9747, 0.6537, 0.0971], ["Al", 0.729, 0.0624, 0.1109], ["Al", 0.1569, 0.9036, 0.5663], ["O", 0.3125, 0.339, 0.1671], ["Al", 0.85, 0.8716, 0.3734], ["Al", 0.3689, 0.1838, 0.7464], ["N", 0.4457, 0.5995, 0.7838], ["N", 0.4317, 0.6953, 0.9652], ["N", 0.251, 0.489, 0.8786], ["B", 0.4414, 0.6202, 0.2553], ["N", 0.2328, 0.233, 0.6284], ["N", 0.2167, 0.5245, 0.1266], ["N", 0.0644, 0.3222, 0.7596], ["N", 0.0229, 0.6001, 0.3308], ["Al", 0.5252, 0.3197, 0.6185], ["B", 0.3892, 0.9182, 0.4833], ["Al", 0.9668, 0.3409, 0.6269], ["O", 0.1081, 0.2906, 0.9952], ["N", 0.8547, 0.3999, 0.3353], ["N", 0.4931, 0.9505, 0.5391], ["O", 0.3462, 0.9843, 0.2368], ["B", 0.4321, 0.7177, 0.0758], ["Al", 0.0071, 0.4386, 0.366], ["N", 0.4679, 0.0831, 0.8581], ["N", 0.4533, 0.4632, 0.5939], ["B", 0.8737, 0.8371, 0.6624], ["Al", 0.2286, 0.3254, 0.3007], ["B", 0.7249, 0.6563, 0.3463], ["B", 0.7753, 0.4678, 0.3851], ["N", 0.2324, 0.7414, 0.7847], ["O", 0.512, 0.3227, 0.4382], ["B", 0.7534, 0.868, 0.9727], ["B", 0.7108, 0.6598, 0.1111], ["B", 0.7359, 0.4509, 0.6623], ["O", 0.0436, 0.8854, 0.0644], ["N", 0.8329, 0.7315, 0.6466], ["N", 0.158, 0.7512, 0.5351], ["B", 0.6521, 0.816, 0.7977], ["N", 0.1738, 0.7667, 0.2543], ["B", 0.3241, 0.4727, 0.1577], ["N", 0.4955, 0.1524, 0.6307], ["B", 0.4659, 0.3483, 0.8894], ["B", 0.7303, 0.1745, 0.8919], ["N", 0.7424, 0.8777, 0.8525], ["Al", 0.2168, 0.0821, 0.2191], ["Al", 0.8343, 0.0029, 0.837], ["B", 0.0272, 0.9599, 0.7505], ["N", 0.7117, 0.554, 0.4293], ["N", 0.711, 0.1101, 0.7855], ["B", 0.2148, 0.86, 0.8066], ["N", 0.6601, 0.3712, 0.1771], ["N", 0.2197, 0.5075, 0.6537], ["Al", 0.9006, 0.6566, 0.2408], ["O", 0.6464, 0.1408, 0.9858], ["Al", 0.5235, 0.5931, 0.6477], ["N", 0.6254, 0.7043, 0.8488], ["Al", 0.5728, 0.041, 0.7429], ["N", 0.4898, 0.3629, 0.9993], ["N", 0.661, 0.5809, 0.0327], ["N", 0.4462, 0.1076, 0.0622], ["O", 0.2492, 0.1775, 0.3469], ["O", 0.997, 0.0032, 0.8614], ["N", 0.7546, 0.7533, 0.0276], ["O", 0.0343, 0.6071, 0.7362], ["B", 0.4633, 0.7205, 0.4467]]}, "run_times": ["r²SCAN and HSE06 on the channel's crystal in our DFT code (8 atoms): 26 s on 16 vCPUs (Intel Xeon).", "melt, quench and vibrations of the glass with PET-MAD, 6 runs (137 atoms): 3,500 to 3,659 s each on 4 vCPUs (AMD EPYC).", "r²SCAN relaxation of the glass in our DFT code, 6 runs (137 atoms): 143 to 413 s each on 16 vCPUs (AMD EPYC, Intel Xeon).", "levels of the glass in our DFT code, once with HSE06 and twice with dielectric-dependent PBE0, 6 runs (137 atoms): 150 to 351 s each on 16 vCPUs (AMD EPYC, Intel Xeon).", "melt and quench of the insulator on the channel with PET-MAD, 10 runs (258 atoms): 602 to 1,133 s each on 16 vCPUs (AMD EPYC, Intel Xeon).", "r²SCAN relaxation of the stack in our DFT code, 10 runs (258 atoms): 82 to 277 s each on 16 vCPUs (AMD EPYC, Intel Xeon)."]}